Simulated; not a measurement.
{"formula": "RbCoSeCl6", "space_group": "P1", "property": "effective masses", "method": {"name": "r²SCAN+U+rVV10 without spin–orbit coupling or phonons, as the bare bands' conductivity masses, averaged over each edge's carriers at 300 K", "program": "The DFT code and BoltzTraP2 26.3.1"}, "notes": ["A carrier's mass is the harmonic mean over directions.", "The distance to the next band is the least at one k-point, among the states within 0.1 eV of the edge.", "The moments are held in their order, which a real crystal may have lost at 300 K. Another order, even of nearly the same energy, can halve or double a heavy mass.", "Values are capped at 50 mₑ. A heavier mass is only rough, and the interpolation's noise can make it far too light.", "These masses can depend strongly on the U, and with the same U two codes differed by a quarter in one of our tests. Real carriers in such a crystal may hop as small polarons, which are left out.", "The remaining notes are on the crystal's structure and ground state.", "In our tests on five chlorides and bromides, the gap in r²SCAN with a U was up to 1.5 eV too narrow.", "r²SCAN+U+rVV10 can choose the wrong magnetic order, or give one to a crystal that really has none."], "caution": "Some of these results are doubtful; see the notes after them.", "values": {"electron_mass_mₑ": 5.5, "electron_masses_by_direction_mₑ": {"at 3° from [10−1]": 2.1, "at 12° from [1−11]": 25, "at 27° from [011]": 36}, "electron_density_of_states_mass_mₑ": 7.6, "effective_density_of_conduction_states_at_300_K_per_cm3": 5.2e+20, "distance_to_the_next_conduction_band_of_its_spin_eV": 1.75, "hole_mass_mₑ": 7.1, "hole_masses_by_direction_mₑ": {"at 2° from [10−1]": 2.5, "at 22° from [111]": "over 50", "at 15° from [1−10]": "over 50"}, "hole_density_of_states_mass_mₑ": 9.1, "effective_density_of_valence_states_at_300_K_per_cm3": 6.9e+20, "distance_to_the_next_valence_band_of_its_spin_eV": 0.38}, "structure": {"cell": {"a": 5.973, "b": 6.526, "c": 7.072, "alpha": 99.84, "beta": 69.51, "gamma": 87.29}, "sites": [["Rb", "1a", 0, 0, 0], ["Co", "1a", 0.5053, 0.5932, 0.1805], ["Se", "1a", 0.9717, 0.4618, 0.532], ["Cl", "1a", 0.156, 0.3785, 0.7323], ["Cl", "1a", 0.229, 0.7874, 0.4823], ["Cl", "1a", 0.5539, 0.7366, -0.0979], ["Cl", "1a", 0.4176, 0.2605, 0.1391], ["Cl", "1a", 0.7673, 0.1876, 0.5302], ["Cl", "1a", 0.8594, 0.5999, 0.2335]], "relaxed_in": "r²SCAN+U+rVV10 (U = 2.3 eV on Co)", "starting_structure": "a calculated one from the Alexandria database"}, "ground_state": {"method": "r²SCAN+U+rVV10", "program": "dft", "energy_above_hull_meV_per_atom": 110, "magnetic_order": "antiferromagnetic"}, "notes_on_the_results": {"notes": ["Holes: 2.47 mₑ at 2° from [10−1], 58 at 22° from [111] and 630 at 15° from [1−10], with a harmonic mean of 7.07. Their density-of-states mass, with all bands and valleys, is 9.10 mₑ. At the edge's own wavevector, the next band of its spin lies 0.46 eV lower. Among the states within 0.1 eV of the edge, that vertical distance falls to about 0.38 eV.", "The gap of these bands, 0.84 eV, is well under HSE06's, 1.61, but HSE06 can overstate the gaps of such compounds, so either may be the nearer.", "The magnetic cell is twice as large as the crystal's primitive cell. That folds the bands, so the next band can be the same one, brought from another wavevector.", "The remaining notes are on the crystal's structure and ground state.", "The crystal's relaxation moved far from the starting structure."], "on_the_method": {"known_error": "We have no test on magnets or on bands as narrow as its electrons' and holes', whose masses depend strongly on the functional and the U, and whose real carriers often hop as small polarons."}}, "run_times": {"this_property": ["r²SCAN+U+rVV10 single point with band energies, 5 runs (18 atoms, 90 k-points, spin-polarised): from 43 s (bands at 1 k-point) to 3.8 min (bands at 320 k-points) on 16 vCPUs (Intel Xeon), summing to 13 min.", "BoltzTraP2, band interpolation and Boltzmann transport (18 atoms, 6 bands, 319 irreducible k-points): 2 s on 4 vCPUs (AMD EPYC).", "Together these used 3.5 vCPU-hours."]}}